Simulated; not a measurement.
{"formula": "ErTmF6", "space_group": "Fm-3m", "property": "refractive index and optical absorption", "method": {"name": "r²SCAN by independent particles, moved to HSE06's gap, without excitons, local fields, phonons or spin–orbit coupling", "program": "our DFT code", "known_error": "We have no test with 4f electrons held in the core, and in our tests on 54 other crystals with direct gaps over 1.2 eV, it missed the refractive index measured below the gap by 3% on average."}, "notes": ["The 4f electrons of Er and Tm are held in the core, so every transition from or to them is missing, and the real crystal can absorb light below these onsets.", "The onsets rest on HSE06's gap, which is too narrow in such halides, and leave out excitons, which lower a real edge and so take back part of that error. In our tests on five, that gap lay from 1.5 eV under the measured edge of absorption to 0.3 above it.", "The remaining notes are on the crystal's structure and ground state.", "Er and Tm are calculated as trivalent, with their 4f electrons held in the core, so those moments and levels are left out. Their PAW files are pslibrary's, regenerated with an added f projector that was set by agreement with VASP.", "Tm's empty 4f level may really lie below the conduction band, and narrow the gap.", "The gap in r²SCAN is usually too narrow, unless a real 4f level lies inside it."], "values": {"refractive_index_at_long_wavelengths": 1.36, "electronic_permittivity": 1.86, "refractive_index_at_589_nm": 1.37, "abbe_number": 98, "onset_of_direct_absorption_at_1_per_μm_eV": 9.66, "onset_above_band_gap_eV": 0.38, "onset_of_direct_absorption_at_10_per_μm_eV": 10.43, "direct_absorption_at_589_nm_per_μm": 0, "efficiency_of_an_ideal_solar_cell_0.5_μm_thick_by_direct_absorption_percent": 0.0}, "structure": {"cell": {"a": 8.551}, "sites": [["Er", "4a", 0, 0, 0], ["Tm", "4b", 0.5, 0.5, 0.5], ["F", "24e", 0.251, 0, 0]], "relaxed_in": "r²SCAN", "starting_structure": "a calculated one from the Alexandria database"}, "ground_state": {"method": "r²SCAN", "program": "our DFT code", "energy_above_hull_meV_per_atom": 99, "magnetic_order_without_4f_moments": "none"}, "notes_on_the_results": {"notes": ["Every transition is moved up by 1.31 eV, which makes the least direct gap 9.28 eV, as in HSE06. That is also its band gap.", "The transition across r²SCAN's least direct gap, at Γ, is forbidden or nearly so: its Kane energy 2|p|²/m is under 0.01 eV. The first transition at that point whose mean Kane energy is 1 eV or more lies 0.39 eV higher.", "Direct absorption that is under 1 per μm, but can still matter in a thick piece, begins at the least direct gap of 9.28 eV.", "Up to 16 eV, the mean ε₂, smoothed by 0.1 eV, has peaks of 2.7 at 12.1 eV and 2.3 at 14.7 eV."]}, "run_times": {"this_property": ["Our DFT code, HSE06 single point with band energies (8 atoms, 3×3×3 k-mesh, bands at 3 k-points): 22 s on 16 vCPUs (Intel Xeon).", "Our DFT code, r²SCAN single point with independent-particle optics (8 atoms, 5×5×5 k-mesh, 80 bands, k·p interpolation between the k-points): 21 s on 4 vCPUs (Intel Xeon).", "Our DFT code, r²SCAN single point with independent-particle optics (8 atoms, 5×5×5 k-mesh, 1 k-point for the optics, 35 empty bands): 6 s on 4 vCPUs (Intel Xeon).", "Together these used 7.7 vCPU-minutes."]}}